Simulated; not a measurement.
{"step": "SiHCl3* → SiCl3* + H*", "face": "NiSi(111)", "about": "Part of a network of reactions for the thermal atomic layer deposition of NiSi on itself. The slab was cut from the crystal at rev-vdW-DF2's lattice (a = 5.156, b = 3.364, c = 5.600 Å), and is 8.2 Å thick, with its lowest 57% of atoms held and Ni and Si outermost. In rev-vdW-DF2 it had the lowest surface energy, by only 1 to 3%, of 39 endings of 9 low-index faces that aren't polar, each in its smallest cell, at chemical potentials midway between those of the film's equilibria with its two neighbouring solids. In rev-vdW-DF2's tests of this slab with Cl, CO and an adatom, a finer k-mesh than the energies' moved an energy of adsorption by up to 0.01 eV (0.8%), a wider cell (where the site was the same) by 0.009 eV (0.7%), and more held layers by 0.03 eV (2.3%), where the percentages are of those energies' mean size.", "method": "Plane-wave PAW DFT in our DFT code. rev-vdW-DF2 made the structures and vibrations, from starts that learned potentials proposed, and r²SCAN+rVV10, optB88-vdW and RPBE are single points on those structures. optB88-vdW is close kin to rev-vdW-DF2, so their agreement shows little, and RPBE has no dispersion, so it binds large fragments too weakly. A star marks what is adsorbed. Each fragment is alone in its cell on a clean face, where a film that grows is crowded and rough. Energies are electronic, with no zero-point energy unless they say so. The slab is Ni42Si48, with its lowest 51 atoms held, in a cell of 1.16 nm² by 25 Å, with a dipole correction. Its k-mesh is 2×2 shifted for structures and 3×3 shifted for energies, which are extrapolated from a Gaussian smearing of 0.2 eV. Each energy had a search for lower electronic states. rev-vdW-DF2's also tested for a magnet, and the other methods have spin only where it found one. Wavenumbers are with the slab held still, so by the reduced mass the stretch of a bond to one of its atoms is too low, by up to about half where that atom is much the lighter. Reactants and products are each at their lowest found, and apart, from runs that aren't among those timed here. For a metal complex that any cycle doses, a whole silane, H2, O2, O3 and N2O, that is only among the forms in which it lands from the gas. Free molecules and solids were relaxed in rev-vdW-DF2 too, in cells and meshes of their own, and each method has one cutoff for them and the slab. Atoms count as bonded within 1.22 times the sum of their covalent radii plus 0.1 Å, and hollows of different stacking aren't told apart.", "search": "The learned potential PET-MAD began 18 scans and 40 guesses with the bonds half made, and refined the lowest, which it also tried at 24 other places. Another learned potential climbed from 32 copies of the lowest tops. DFT tried 4 of the lowest paths, and a lower one may exist. Moves between sites and conformers are taken to be faster than the step. One calculator jumped between all these structures, which is the likely cause of any warning on its trajectory's energy.", "known_errors": ["Against 15 barriers of small molecules on Ru, Rh, Ir and NiAl, derived from measurements (three are those of functionals that match molecular beams, one of them RPBE), the mean absolute error was 0.41 eV (46% of the mean size) in rev-vdW-DF2, 0.50 (55%) in r²SCAN+rVV10, 0.35 (39%) in optB88-vdW and 0.16 (18%) in RPBE. On average rev-vdW-DF2 put the 7 from the gas 0.56 eV (77%) too low, the 5 splittings on the surface 0.29 eV (31%) too low and the 3 recombinations 0.28 eV (22%) too high. In rev-vdW-DF2, 29 differences between them of over 0.2 eV (0.87 on average) were 58% off, and 86% had the right sign. So rev-vdW-DF2 missed our pass mark (0.2 eV and 25%, with differences under 50% off and 85% right in sign). RPBE met it. Trends between faces are barely tested. No measured case had a halogen, a precursor or a large ligand, or was on Mo or a silicide.", "A random 162 steps were searched again on PET-MAD alone, about three times as hard and from another seed. In rev-vdW-DF2 its top was over 0.1 eV lower (about 14% of a typical barrier) in 24, and that much higher in 11. Only 10 of the lower ones were converged saddles that lead to the products, and those were at most 0.5 eV lower.", "As a test of the program alone, VASP made r²SCAN+rVV10 single points on the same structures for 1099 steps of smaller fragments without spin. Its barriers differed from our DFT code's by a mean 0.004 eV (0.6% of their mean size), and by at most 0.03."], "outcome": "The top is a saddle that was converged on DFT's forces, with a negative curvature along its mode. DFT relaxations from its two sides gave the structures before and after it. Those could stop at 0.05 eV/Å, so either may be a shelf and no true minimum.", "top_above_the_reactants_eV": {"rev-vdW-DF2": 0.3, "r²SCAN+rVV10": 0.28, "optB88-vdW": 0.36, "RPBE": 0.51, "range": "0.23 eV, 63% of their mean size (0.08 eV without RPBE)"}, "top_above_the_free_molecule_eV": {"rev-vdW-DF2": -0.11, "r²SCAN+rVV10": -0.15, "optB88-vdW": -0.13, "RPBE": 0.72, "range": "0.87 eV, 314% of their mean size (0.04 eV without RPBE)", "signs": "differ, but only by RPBE's"}, "reaction_energy_eV": {"rev-vdW-DF2": -1.32, "r²SCAN+rVV10": -1.5, "optB88-vdW": -1.31, "RPBE": -1.14, "range": "0.36 eV, 27% of their mean size (0.19 eV without RPBE)", "signs": "agree"}, "rates": {"about": "By transition-state theory, at kT/h over the highest in free energy of the top and the two sides, with no tunnelling, diffusion or count of equivalent paths. Where two fragments meet, a constant is per site, and is to be multiplied by both coverages. The adsorbate's atoms vibrate harmonically on a rigid slab, with imaginary modes and those under 50 cm⁻¹ raised to that, which understates the entropy of what is loosely bound.", "°C": [200, 300, 400], "forward": {"rev-vdW-DF2_zero_point_change_to_the_top_eV": -0.03, "rev-vdW-DF2_prefactor_over_the_top_at_300_°C_per_s": "5.8e+11", "log10_rate_constant_per_s": {"rev-vdW-DF2": [8.9, 9.4, 9.8], "r²SCAN+rVV10": [9.1, 9.6, 9.9], "optB88-vdW": [8.2, 8.8, 9.3], "RPBE": [6.6, 7.5, 8.1], "range": [2.5, 2.1, 1.8], "range_without_RPBE": [0.9, 0.8, 0.6]}}, "backward": {"rev-vdW-DF2_zero_point_change_to_the_top_eV": 0.0, "rev-vdW-DF2_prefactor_over_the_top_at_300_°C_per_s": "3.6e+12", "log10_rate_constant_per_s": {"rev-vdW-DF2": [-4.6, -1.6, 0.5], "r²SCAN+rVV10": [-6.4, -3.1, -0.8], "optB88-vdW": [-5.2, -2.1, 0.1], "RPBE": [-5.0, -2.0, 0.2], "range": [1.8, 1.5, 1.3], "range_without_RPBE": [1.8, 1.5, 1.3]}}, "from_the_gas": {"about": "Of an ideal gas that is trapped at every collision, and then either leaves or takes this step, on 15 sites a nm².", "collisions_per_site_and_s_at_10_Pa": [6900.0, 6300.0, 5800.0], "log10_chance_per_collision": {"rev-vdW-DF2": [-3.3, -3.3, -3.3], "r²SCAN+rVV10": [-2.9, -3.0, -3.0], "optB88-vdW": [-3.0, -3.1, -3.1], "RPBE": [-12.1, -10.6, -9.5], "range": [9.2, 7.6, 6.5], "range_without_RPBE": [0.4, 0.3, 0.3]}}}, "in_rev-vdW-DF2": {"apart": {"SiHCl3*": "no bond to the slab", "SiCl3*": "Si to 1 Si", "H*": "H to 1 Si"}, "along_the_path": {"before": {"eV_against_the_top_on_the_structures_mesh": -0.3, "parting_Si2–H3_Å": 1.48, "bonded": "no bond to the slab"}, "top": {"eV_against_the_top_on_the_structures_mesh": 0.0, "parting_Si2–H3_Å": 1.57, "bonded": "Si to 1 Ni; H to 1 Ni"}, "after": {"eV_against_the_top_on_the_structures_mesh": -0.6, "parting_Si2–H3_Å": 2.67, "bonded": "Cl to 1 Si; Si to 1 Ni and 1 Si; H to 1 Ni and 1 Si"}}, "at_the_top": {"bonds_to_the_slab_Å": {"Si2–Ni(s)": [2.72], "H3–Ni(s)": [1.62]}, "own_bonds_Å": {"Cl1–Si2": 2.06, "Si2–H3": 1.57, "Si2–Cl4": 2.05, "Si2–Cl5": 2.06}, "bader_charge_e": -0.09, "bader_charges_e": {"Cl1": -0.73, "Si2": 2.65, "H3": -0.56, "Cl4": -0.73, "Cl5": -0.72}, "work_function_eV": {"clean": 4.92, "with_it": 4.95}, "d_band_centre_of_the_bonded_atoms_when_clean_eV": -2.02, "largest_move_of_a_slab_atom_Å": 0.18, "wavenumbers_cm-1": "92i 13 19 32 80 105 161 177 204 410 496 545 562 1178 1631", "structure_Å": "Cl1 0.00 0.00 2.58; Si2 -1.93 -0.71 2.59; H3 -3.02 -0.75 1.45; Cl4 -1.90 -2.62 3.31; Cl5 -2.97 0.52 3.87; Ni(s) -2.49 -0.67 -0.08"}}, "notes": ["SiHCl3* is taken as it lands from the gas, with no full bond from its Si to the slab. A form with one may be much lower, and may be the one in which it lands on another face.", "In RPBE the reactant lies above the free molecule at this structure, so that method's rates here mean little."], "run_times": ["a search for a fragment's poses with the learned potential PET-MAD (95 atoms): 574 s on 16 vCPUs (AMD EPYC).", "a search for a step's saddles with the learned potential PET-MAD (95 atoms): 1,332 s on 16 vCPUs (AMD EPYC).", "rev-vdW-DF2 search for a saddle and its ends in our DFT code, with the learned potential PET-MAD choosing the steps, 2 runs (95 atoms): 781 to 1,505 s each on 16 vCPUs (AMD EPYC).", "rev-vdW-DF2 relaxation of a slab in our DFT code (90 atoms): 40 s on 16 vCPUs (AMD EPYC).", "rev-vdW-DF2 single point on a slab in our DFT code, with a search for lower electronic states, 3 runs (90 to 95 atoms): 27 to 453 s each on 16 vCPUs (AMD EPYC).", "r²SCAN+rVV10 single point on a slab in our DFT code, with a search for lower electronic states, 2 runs (90 to 95 atoms): 126 to 163 s each on 16 vCPUs (AMD EPYC).", "optB88-vdW single point on a slab in our DFT code, with a search for lower electronic states, 2 runs (90 to 95 atoms): 44 to 63 s each on 16 vCPUs (AMD EPYC).", "RPBE single point on a slab in our DFT code, with a search for lower electronic states, 2 runs (90 to 95 atoms): 29 to 47 s each on 16 vCPUs (AMD EPYC).", "searches for saddles and their ends with a learned potential, and not DFT (95 atoms): 21 s on one shared H100.", "rev-vdW-DF2 force constants of an adsorbate by finite differences in our DFT code (95 atoms): 661 s on 16 vCPUs (AMD EPYC)."]}